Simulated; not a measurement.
{"step": "NH3* → NH2* + H*", "covered_by": "Cl*, 6 in the cell, or 5.3 a nm²", "face": "Mo(110)", "about": "Part of a network of reactions for the thermal atomic layer deposition of Mo on itself. The slab was cut from the crystal at rev-vdW-DF2's lattice (a = 3.149 Å), and is 6.7 Å thick, with its lowest 50% of atoms held. In rev-vdW-DF2's tests of this slab with Cl, CO and an adatom, a finer k-mesh than the energies' moved an energy of adsorption by up to 0.03 eV (1.5%), a wider cell (where the site was the same) by 0.02 eV (0.8%), and more held layers by 0.02 eV (0.9%), where the percentages are of those energies' mean size. ", "method": "Plane-wave PAW DFT in our DFT code. rev-vdW-DF2 made the structures and vibrations, from starts that learned potentials proposed, and r²SCAN+rVV10, optB88-vdW and RPBE are single points on those structures. optB88-vdW is close kin to rev-vdW-DF2, so their agreement shows little. RPBE has no dispersion, so it binds large fragments too weakly, to the slab and to each other. A star marks what is adsorbed. Energies are electronic, with no zero-point energy unless they say so. PET-MAD ran with D3 dispersion. The slab is Mo64, with its lowest 32 atoms held, in a cell of 1.12 nm² by 22.5 Å, with a dipole correction. Its k-mesh is 2×2 shifted for structures and 3×3 for energies, which are extrapolated from a Gaussian smearing of 0.2 eV. Each energy had a search for lower electronic states. rev-vdW-DF2's also tested for a magnet, and the other methods have spin only where it found one. In a bond or a structure the slab's atoms are marked (s) and the layer's (l), and z is from the slab's highest atom under the layer alone. Atoms count as bonded within 1.22 times the sum of their covalent radii plus 0.1 Å, and hollows of different stacking aren't told apart. Wavenumbers are with the slab held still, so by the reduced mass the stretch of a bond to one of its atoms is too low, by up to about half where that atom is much the lighter. The layer is held still too, so the stretch of a heavy atom's bond to one of its light atoms can be several times too low. The layer's copies are spectators, and whatever the equation names is added to them. Every structure has that same count, which stay whole on the slab but are arranged anew, and its energy is taken against the layer alone, as its own search arranged it, which needn't be the lowest way. What is added can squeeze the spectators into the rest of a small cell, which can cost more than on a wide face at this coverage. Only a metal atom that is added, bare or in a complex, may bond to spectators, and not if one of its ligands is their like. Any other bond to one counts as another species, and so as another step. Whether such a layer would form, or last at a process's temperature, isn't tested here. Each reactant and product is at its lowest found, in a cell of its own with the whole layer.", "the_layer_alone_in_rev-vdW-DF2": {"copies_by_their_bonds": {"Cl to 3 Mo": 6}}, "search": "The learned potential PET-MAD began 18 scans and 40 guesses with the bonds half made, tried tops in 96 further arrangements of the spectators, and refined the lowest. DFT tried 3 of its lowest paths, and a lower one may exist. Moves between sites, of the spectators too, are taken to be faster than the step.", "known_errors": ["Against 15 barriers of small molecules on Ru, Rh, Ir and NiAl, derived from measurements (three are those of functionals that match molecular beams, one of them RPBE), the mean absolute error was 0.41 eV (46% of the mean size) in rev-vdW-DF2, 0.50 (55%) in r²SCAN+rVV10, 0.35 (39%) in optB88-vdW and 0.16 (18%) in RPBE. On average rev-vdW-DF2 put the 7 from the gas 0.56 eV (77%) too low, the 5 splittings on the surface 0.29 eV (31%) too low and the 3 recombinations 0.28 eV (22%) too high. In rev-vdW-DF2, 29 differences between them of over 0.2 eV (0.87 on average) were 58% off, and 86% had the right sign. So rev-vdW-DF2 missed our pass mark (0.2 eV and 25%, with differences under 50% off and 85% right in sign). RPBE met it. Trends between faces are barely tested. No measured case had a halogen, a precursor or a large ligand, or was on Mo or a silicide.", "That check is of clean faces. Among spectators only two values were checked, water's binding among O on Ru and CO's barrier to burning among O on Rh (with 0.44 of a layer, against the measured 0.5), and the mean absolute error was 0.18 eV (20% of the mean size) in rev-vdW-DF2, 0.33 (37%) in r²SCAN+rVV10, 0.18 (21%) in optB88-vdW and 0.27 (30%) in RPBE. These are too few for a pass.", "A lower arrangement may exist. A fragment that is no step's reactant has seldom had such a start.", "Of 161 random states and tops on covered faces, a search twice as long from another seed found one lower by over 0.1 eV for 29 (18%), by 1.12 eV at most, and only a higher one for 25. It found one for 1 of the 2 that had none.", "In 14 random cases with no spin in the narrower cells, VASP's r²SCAN+rVV10 gave the saddles' heights over their two ends within 0.008 eV of this program's on average (1.0% of their mean size), and 0.04 eV at worst."], "outcome": "The top is a saddle that was converged on DFT's forces, with a negative curvature along its mode. DFT relaxations from its two sides gave the structures before and after it. Those could stop at 0.05 eV/Å, so either may be a shelf and no true minimum.", "top_above_the_reactants_eV": {"covered": {"rev-vdW-DF2": 0.97, "r²SCAN+rVV10": 1.03, "optB88-vdW": 1.05, "RPBE": 1.09, "range": "0.12 eV, 12% of their mean size (0.08 eV without RPBE)"}, "clean": {"rev-vdW-DF2": 0.76, "r²SCAN+rVV10": 0.78, "optB88-vdW": 0.82, "RPBE": 0.92}}, "top_above_the_free_molecule_eV": {"covered": {"rev-vdW-DF2": 0.04, "r²SCAN+rVV10": -0.01, "optB88-vdW": 0.08, "RPBE": 0.77, "range": "0.78 eV, 347% of their mean size (0.09 eV without RPBE)", "signs": "too near zero to tell"}, "clean": {"rev-vdW-DF2": -0.35, "r²SCAN+rVV10": -0.44, "optB88-vdW": -0.3, "RPBE": 0.26}}, "top_above_the_products_eV": {"covered": {"rev-vdW-DF2": 1.54, "r²SCAN+rVV10": 1.65, "optB88-vdW": 1.56, "RPBE": 1.51, "range": "0.14 eV, 9% of their mean size (0.11 eV without RPBE)"}, "clean": {"rev-vdW-DF2": 1.59, "r²SCAN+rVV10": 1.68, "optB88-vdW": 1.64, "RPBE": 1.57}}, "reaction_energy_eV": {"covered": {"rev-vdW-DF2": -0.57, "r²SCAN+rVV10": -0.62, "optB88-vdW": -0.52, "RPBE": -0.42, "range": "0.20 eV, 38% of their mean size (0.10 eV without RPBE)", "signs": "agree"}, "clean": {"rev-vdW-DF2": -0.83, "r²SCAN+rVV10": -0.9, "optB88-vdW": -0.82, "RPBE": -0.65}}, "rise_of_the_top_from_the_clean_face_eV": {"rev-vdW-DF2": 0.4, "r²SCAN+rVV10": 0.42, "optB88-vdW": 0.38, "RPBE": 0.51, "range": "0.13 eV, 30% of their mean size (0.04 eV without RPBE)", "signs": "agree"}, "rates": {"about": "By transition-state theory, at kT/h over the highest in free energy of the top and the two sides, with no tunnelling, diffusion or count of equivalent paths. Where two fragments meet, a constant is per site, and is to be multiplied by both coverages. The adsorbate's atoms vibrate harmonically on a rigid slab, with imaginary modes and those under 50 cm⁻¹ raised to that, which understates the entropy of what is loosely bound. They leave out the layer's own vibrations and the entropy of its arrangements.", "°C": [200, 300, 400], "forward": {"rev-vdW-DF2_zero_point_change_to_the_top_eV": -0.19, "rev-vdW-DF2_prefactor_over_the_top_at_300_°C_per_s": "2.4e+12", "log10_rate_constant_per_s": {"rev-vdW-DF2": [4.0, 5.5, 6.5], "r²SCAN+rVV10": [3.3, 4.9, 6.1], "optB88-vdW": [3.2, 4.8, 6.0], "RPBE": [2.7, 4.4, 5.6], "range": [1.3, 1.1, 0.9], "range_without_RPBE": [0.8, 0.7, 0.5]}}, "backward": {"rev-vdW-DF2_zero_point_change_to_the_top_eV": -0.06, "rev-vdW-DF2_prefactor_over_the_top_at_300_°C_per_s": "2.1e+13", "log10_rate_constant_per_s": {"rev-vdW-DF2": [-2.6, 0.3, 2.3], "r²SCAN+rVV10": [-3.7, -0.7, 1.5], "optB88-vdW": [-2.8, 0.1, 2.1], "RPBE": [-2.3, 0.5, 2.5], "range": [1.4, 1.2, 1.0], "range_without_RPBE": [1.1, 1.0, 0.8]}}, "from_the_gas": {"about": "Of an ideal gas that is trapped at every collision, and then either leaves or takes this step, on 15 sites a nm². It assumes a free way to where the path begins, which may be a ready hole in the layer, so the real chance may be orders of magnitude lower.", "collisions_per_site_and_s_at_10_Pa": [20000.0, 18000.0, 16000.0], "log10_chance_per_collision_if_the_way_in_is_free": {"rev-vdW-DF2": [-3.0, -3.0, -2.9], "r²SCAN+rVV10": [-2.4, -2.5, -2.5], "optB88-vdW": [-3.4, -3.3, -3.2], "RPBE": [-10.7, -9.3, -8.4], "range": [8.3, 6.8, 5.9], "range_without_RPBE": [1.0, 0.8, 0.7]}}}, "in_rev-vdW-DF2": {"apart": {"NH3*": "N to 1 Mo", "H*": "H to 3 Mo", "NH2*": "N to 2 Mo"}, "along_the_path": {"before": {"eV_against_the_top_on_the_structures_mesh": -0.74, "parting_N1–H4_Å": 1.02, "bonded": "N to 1 Mo"}, "top": {"eV_against_the_top_on_the_structures_mesh": 0.0, "parting_N1–H4_Å": 1.35, "bonded": "N to 2 Mo; H to 1 Mo"}, "after": {"eV_against_the_top_on_the_structures_mesh": -1.51, "parting_N1–H4_Å": 2.9, "bonded": "N to 2 Mo; H to 3 Mo"}}, "at_the_top": {"bonds_to_the_slab_Å": {"N1–Mo(s)": [2.24, 2.38], "H4–Mo(s)": [1.9]}, "own_bonds_Å": {"N1–H2": 1.03, "N1–H3": 1.03, "N1–H4": 1.35}, "bader_charge_e": -0.28, "bader_charges_e": {"N1": -1.1, "H2": 0.38, "H3": 0.38, "H4": 0.06}, "work_function_eV": {"the_layer_alone": 4.61, "with_it": 4.3}, "wavenumbers_cm-1": "1301i 182 222 396 438 600 843 986 1461 1596 3294 3370", "to_the_nearest_spectators_Å": ["H2–Cl(l) 2.74", "H3–Cl(l) 2.75", "H4–Cl(l) 3.27"], "structure_Å": "N1 0.00 0.00 1.77; H2 0.17 0.82 2.37; H3 -0.39 -0.75 2.36; H4 1.10 -0.75 1.52; Mo(s) -1.23 0.26 -0.08; Mo(s) 1.48 0.16 -0.09; Cl(l) -0.44 3.44 1.89; Cl(l) -1.77 -3.07 1.86; Cl(l) 1.96 -3.88 1.87"}}, "doubts": ["The barrier to getting through the layer from the gas has no estimate here, and may be what limits this step."], "run_times": ["a search for a fragment's layers with the learned potential PET-MAD (80 atoms): 1,005 s on 16 vCPUs (AMD EPYC).", "anneals by molecular dynamics, and relaxations with a learned potential, and not DFT (70 atoms): 75 s on one shared H100.", "relaxations with a learned potential, and not DFT (70 atoms): 1 s on one shared H100.", "rev-vdW-DF2 relaxation of a slab in our DFT code, 5 runs (70 atoms): 36 to 58 s each on 16 vCPUs (AMD EPYC).", "rev-vdW-DF2 single point on a slab in our DFT code, with a search for lower electronic states, 3 runs (70 to 74 atoms): 20 to 239 s each on 16 vCPUs (AMD EPYC).", "a search for a fragment's poses with the learned potential PET-MAD (68 atoms): 48 s on 16 vCPUs (AMD EPYC).", "a search for a step's saddles with the learned potential PET-MAD, 2 runs (68 to 74 atoms): 505 to 520 s each on 16 vCPUs (AMD EPYC).", "a search for a fragment's poses among spectators with the learned potential PET-MAD (74 atoms): 112 s on 16 vCPUs (AMD EPYC).", "rev-vdW-DF2 search for a saddle and its ends in our DFT code, with the learned potential PET-MAD choosing the steps (74 atoms): 916 s on 16 vCPUs (AMD EPYC).", "r²SCAN+rVV10 single point on a slab in our DFT code, with a search for lower electronic states, 2 runs (70 to 74 atoms): 107 to 120 s each on 16 vCPUs (AMD EPYC).", "optB88-vdW single point on a slab in our DFT code, with a search for lower electronic states, 2 runs (70 to 74 atoms): 40 to 56 s each on 16 vCPUs (AMD EPYC).", "RPBE single point on a slab in our DFT code, with a search for lower electronic states, 2 runs (70 to 74 atoms): 29 to 35 s each on 16 vCPUs (AMD EPYC).", "rev-vdW-DF2 force constants of an adsorbate by finite differences in our DFT code (74 atoms): 312 s on 16 vCPUs (AMD EPYC)."]}